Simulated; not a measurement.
{"formula": "Tl2Mn3Te6", "space_group": "C2/m", "property": "band gap", "method": {"name": "HSE06, without phonons or spin–orbit coupling", "program": "dft", "known_error": "In our tests HSE06 left no gap in two magnets that are measured to have one of about 1 eV or more."}, "notes": ["The calculation keeps the crystal's symmetry, so it could miss a gap that needs orbitals or charges to order, or atoms to pair.", "The remaining notes are on the crystal's structure and ground state.", "r²SCAN+rVV10 can give a metal moments that are too large, or that the real one lacks, and can choose the wrong order."], "values": {"band_gap_eV": 0.0}, "structure": {"cell": {"a": 6.974, "b": 12.081, "c": 8.039, "beta": 107.33}, "sites": [["Tl", "4g", 0, 0.1636, 0], ["Mn", "2c", 0, 0, 0.5], ["Mn", "4h", 0, 0.3271, 0.5], ["Te", "4i", 0.2714, 0, 0.3086], ["Te", "8j", 0.2377, 0.1647, 0.7029]], "relaxed_in": "r²SCAN+rVV10", "starting_structure": "a calculated one from the Alexandria database"}, "ground_state": {"method": "r²SCAN+rVV10", "program": "dft", "energy_above_hull_meV_per_atom": 26, "band_gap_eV": 0.0, "band_gap_with_spin_orbit_eV": 0.0, "magnetic_order": "ferromagnetic"}, "notes_on_the_results": {"notes": ["Neither spin has a gap at the Fermi level in HSE06."]}, "run_times": {"this_property": ["HSE06 single point with band energies (11 atoms, 48 k-points, bands at 10 k-points, spin-polarised): 82 s on 16 vCPUs (Intel Xeon).", "HSE06 single point with band energies (11 atoms, 48 k-points, bands at 10 k-points, spin-polarised): 96 s on 32 vCPUs (Intel Xeon).", "PBEsol+U single point, 2 runs (11 atoms, 12 k-points, spin-polarised): 10 to 13 s each on 4 vCPUs (Intel Xeon).", "PBEsol+U search for the lowest filling of the orbitals (11 atoms, 12 k-points, spin-polarised, light settings): 31 s on 4 vCPUs (Intel Xeon).", "Together these used 77 vCPU-minutes."]}}